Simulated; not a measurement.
{"fragment": "Pt(CO)", "formula": "PtCO", "covered_by": "Pt*, 20 in the cell, or 12.7 a nm²", "face": "PtSi(011)", "about": "Part of a network of reactions for the thermal atomic layer deposition of PtSi on itself. The slab was cut from the crystal at rev-vdW-DF2's lattice (a = 5.657, b = 3.626, c = 5.967 Å), and is 8.2 Å thick, with its lowest 50% of atoms held and Si outermost. In rev-vdW-DF2 it had the lowest surface energy of 37 endings of 9 low-index faces that aren't polar, each in its smallest cell, at chemical potentials midway between those of the film's equilibria with its two neighbouring solids. In rev-vdW-DF2's tests of this slab with Cl, CO and an adatom, a finer k-mesh than the energies' moved an energy of adsorption by up to 0.02 eV (1.4%), and more held layers by 0.11 eV (9.7%), where the percentages are of those energies' mean size.", "method": "Plane-wave PAW DFT in our DFT code. rev-vdW-DF2 made the structures and vibrations, from starts that learned potentials proposed, and r²SCAN+rVV10, optB88-vdW and RPBE are single points on those structures. optB88-vdW is close kin to rev-vdW-DF2, so their agreement shows little. RPBE has no dispersion, so it binds large fragments too weakly, to the slab and to each other. A star marks what is adsorbed. Energies are electronic, with no zero-point energy unless they say so. PET-MAD ran with D3 dispersion. The slab is Pt48Si48, with its lowest 48 atoms held, in a cell of 1.58 nm² by 27.5 Å, with a dipole correction. Its k-mesh is 2×2 shifted for structures and 2×2 shifted for energies, which are extrapolated from a Gaussian smearing of 0.2 eV. Each energy had a search for lower electronic states. rev-vdW-DF2's also tested for a magnet, and the other methods have spin only where it found one. In a bond or a structure the slab's atoms are marked (s) and the layer's (l), and z is from the slab's highest atom under the layer alone. Atoms count as bonded within 1.22 times the sum of their covalent radii plus 0.1 Å, and hollows of different stacking aren't told apart. Wavenumbers are with the slab held still, so by the reduced mass the stretch of a bond to one of its atoms is too low, by up to about half where that atom is much the lighter. The layer is held still too, so the stretch of a heavy atom's bond to one of its light atoms can be several times too low. The layer serves as the surface. Its atoms stay near their places in the lowest arrangement found in which all touch the slab, and none of the slab's moves by over about 1.8 Å. Each energy is taken against that layer alone. Whatever the equation names is added to the whole layer. Whether such a layer would form, or last at a process's temperature, isn't tested here.", "the_layer_alone_in_rev-vdW-DF2": {"copies_by_their_bonds": {"Pt to 1 Pt and 2 Si": 8, "Pt to 2 Pt and 2 Si": 4, "Pt to 1 Pt and 1 Si": 4, "Pt to 3 Pt and 2 Si": 4}, "contacts_of_bonding_length_between_copies": {"Pt–Pt": 40}, "it_rebuilds_the_face": "It moves atoms of the slab by up to about 1.8 Å."}, "known_errors": ["Against 9 binding energies of H, O and small molecules on Ru, Rh and Ir, derived from measurements, the mean absolute error was 0.33 eV (29% of the mean size) in rev-vdW-DF2, 0.49 (43%) in r²SCAN+rVV10, 0.33 (29%) in optB88-vdW and 0.29 (25%) in RPBE. In rev-vdW-DF2, all of them were too strong. RPBE's error is mostly that of NH₃ and two alkanes, which it binds too weakly or not at all. In rev-vdW-DF2, 7 differences between them of over 0.2 eV (0.61 on average) were 25% off, and 100% had the right sign. So rev-vdW-DF2 missed our pass mark (0.2 eV and 25%, with differences under 50% off and 85% right in sign). Trends between faces are barely tested. No measured case had a halogen, a precursor or a large ligand, or was on Mo or a compound.", "In all 26 whole reactions that were checked against tabulated enthalpies (of metal halides, carbonyls and RuO₄), all four methods put the way from the gaseous precursor to the film too far uphill, by a mean 1.6 to 1.9 eV a molecule (47% to 57% of the mean size). Their spread doesn't show this error, and how it's shared among the steps is unknown.", "That check is of clean faces. Among spectators only two values were checked, water's binding among O on Ru and CO's barrier to burning among O on Rh (with 0.44 of a layer, against the measured 0.5), and the mean absolute error was 0.18 eV (20% of the mean size) in rev-vdW-DF2, 0.33 (37%) in r²SCAN+rVV10, 0.18 (21%) in optB88-vdW and 0.27 (30%) in RPBE. These are too few for a pass.", "A lower arrangement may exist. A fragment that is no step's reactant has seldom had such a start.", "Of 161 random states and tops on covered faces, a search twice as long from another seed found one lower by over 0.1 eV for 29 (18%), by 1.12 eV at most, and only a higher one for 25. It found one for 1 of the 2 that had none.", "In 14 random cases with no spin in the narrower cells, VASP's r²SCAN+rVV10 gave the saddles' heights over their two ends within 0.008 eV of this program's on average (1.0% of their mean size), and 0.04 eV at worst."], "search": "The learned potential PET-MAD relaxed 112 starts, and then 64 changes to the lowest. Another learned potential relaxed the lowest again, with more starts. DFT relaxed 4 of the proposed structures.", "reaction": "Pt(solid) + CH4(g) + H2O(g) → Pt(CO)* + 3 H2(g)", "its_energy_eV": {"covered": {"rev-vdW-DF2": 1.07, "r²SCAN+rVV10": 1.24, "optB88-vdW": 1.01, "RPBE": 1.21, "range": "0.23 eV, 20% of their mean size (0.23 eV without RPBE)", "signs": "agree"}, "clean": {"rev-vdW-DF2": 1.19, "r²SCAN+rVV10": 1.29, "optB88-vdW": 1.12, "RPBE": 1.07}}, "rise_from_the_clean_face_eV": {"rev-vdW-DF2": -0.12, "r²SCAN+rVV10": -0.05, "optB88-vdW": -0.11, "RPBE": 0.14, "range": "0.26 eV, 248% of their mean size (0.07 eV without RPBE)", "signs": "differ, but only by RPBE's"}, "in_rev-vdW-DF2": {"bonded": "Pt to 4 Pt and 1 Si", "bonded_on_the_clean_face": "Pt to 2 Pt and 2 Si", "bonds_to_the_slab_Å": {"Pt1–Si(s)": [2.48], "Pt1–Pt(l)": [2.64, 2.66, 2.81, 3.01]}, "own_bonds_Å": {"Pt1–C2": 1.86, "C2–O3": 1.15}, "bader_charge_e": -0.15, "bader_charges_e": {"Pt1": -0.07, "C2": 1.01, "O3": -1.08}, "work_function_eV": {"the_layer_alone": 5.42, "with_it": 5.53}, "wavenumbers_cm-1": "34 39 68 109 117 397 418 495 2027", "structure_Å": "Pt1 0.00 0.00 1.75; C2 0.24 0.35 3.56; O3 0.40 0.55 4.68; Si(s) 1.08 -1.99 0.76; Pt(l) -1.21 -2.49 1.29; Pt(l) 0.43 1.92 -0.04; Pt(l) -0.50 -0.74 -0.73; Pt(l) -2.29 1.35 0.36"}, "doubts": ["Some of these results are doubtful; see the notes after them."], "notes_on_the_results": {"doubts": ["Pt(CO)* moves distant atoms of the slab or the layer by up to 1.07 Å, so its energy may include a change of the face itself.", "The layer itself may not last. In rev-vdW-DF2 a structure of it in which one of the slab's atoms left its site lay 0.66 eV lower, and was set aside."]}, "run_times": ["a search for a fragment's layers with the learned potential PET-MAD (128 atoms): 9,086 s on 16 vCPUs (AMD EPYC).", "anneals by molecular dynamics, and relaxations with a learned potential, and not DFT (116 atoms): 107 s on one shared H100.", "relaxations with a learned potential, and not DFT, 2 runs (116 to 119 atoms): 4 to 34 s each on one shared H100.", "rev-vdW-DF2 relaxation of a slab in our DFT code, 8 runs (116 to 119 atoms): 90 to 758 s each on 16 vCPUs (AMD EPYC, Intel Xeon).", "rev-vdW-DF2 single point on a slab in our DFT code, with a search for lower electronic states, 6 runs (116 to 119 atoms): 45 to 683 s each on 16 vCPUs (AMD EPYC, Intel Xeon).", "a search for a fragment's poses with the learned potential PET-MAD (119 atoms): 1,443 s on 16 vCPUs (Intel Xeon).", "r²SCAN+rVV10 single point on a slab in our DFT code, with a search for lower electronic states, 3 runs (116 to 119 atoms): 234 to 357 s each on 16 vCPUs (AMD EPYC).", "optB88-vdW single point on a slab in our DFT code, with a search for lower electronic states, 3 runs (116 to 119 atoms): 91 to 110 s each on 16 vCPUs (AMD EPYC, Intel Xeon).", "RPBE single point on a slab in our DFT code, with a search for lower electronic states, 3 runs (116 to 119 atoms): 47 to 63 s each on 16 vCPUs (AMD EPYC, Intel Xeon).", "rev-vdW-DF2 force constants of an adsorbate by finite differences in our DFT code (119 atoms): 780 s on 16 vCPUs (Intel Xeon)."]}